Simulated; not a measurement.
{"formula": "Cu4Se3", "space_group": "Fd-3m", "property": "optical response and colour of a metal", "method": {"name": "r²SCAN", "program": "dft", "known_error": "In our tests on 21 metals, its reflectance near 633 nm missed the measured one by 4 percentage points in the median, but by 19 to 28 in copper, TiN and AuAl₂, and in an earlier test by 38 in VN."}, "notes": ["The spectrum is that of independent particles, without local fields or spin–orbit coupling. The free electrons' damping isn't calculated, but taken as 0.1 eV. The transitions between bands are smeared by 0.1 eV, and their lifetimes, which would smooth peaks and dips, are left out.", "A reflectance is a flat surface's at normal incidence, and the colour is that of its mirror reflection in daylight. They and ε are means over polarisations. The film is free-standing and has that mean ε, and the sunlight is AM1.5G. The sphere is far smaller than the wavelength, and a value for a range is a mean over photon energy. The dip is the lowest clear local minimum from 390 to 750 nm, and its place is only rough.", "r²SCAN puts the filled d bands of Cu too high, so any transitions from them begin too low, in a true metal by some tenths of an eV.", "The lowest plasmon is taken as the first energy at which ε₁ rises through zero with an ε₂ under 2, or under 5 if that zero is sharp. The strongest peak of energy loss can lie far higher."], "structure": {"origin_choice": 2, "cell": {"a": 10.167}, "sites": [["Cu", "32e", 0.2584, 0.2584, 0.2584], ["Se", "8a", 0.125, 0.125, 0.125], ["Se", "16d", 0.5, 0.5, 0.5]], "relaxed_in": "r²SCAN", "starting_structure": "a calculated one from the Alexandria database"}, "values": {"unscreened_plasma_energy_of_free_electrons_eV": 2.05, "lowest_plasmon_eV": 1.8, "interband_onset_eV": null, "width_of_clear_window_above_plasmon_eV": 0.22, "reflectance_percent": {"450 nm": 26, "550 nm": 20, "633 nm": 6, "650 nm": 4}, "permittivity_at_633_nm": {"ε1": 2.4, "ε2": 0.9}, "dip_in_reflectance": {"wavelength_nm": 660, "reflectance_percent": 3}, "interband_ε2": {"0.5 eV": 56, "0.75 eV": 57, "1 eV": 33, "1.25 eV": 10, "1.5 eV": 1.4, "2 eV": 0.93, "3 eV": 4.9, "5 eV": 7.5}, "colour_CIELAB": {"L*": 50, "a*": -16, "b*": -14, "C*": 21}, "sunlight_absorbed_by_an_opaque_piece_percent": 51, "daylight_through_a_10_nm_film_percent": 74, "absorption_of_a_small_sphere_in_water_um2_per_um3": {"400 to 700 nm": 10, "700 to 1350 nm": 24}, "mean_interband_ε2_from_800_to_2500_nm": 32}, "ground_state": {"method": "r²SCAN", "program": "dft", "energy_above_hull_meV_per_atom": 84, "magnetic_order": "none"}, "notes_on_the_results": {"notes": ["The mean ε₁ first rises through zero at 0.25 eV, but with an ε₂ of 30 that is too damped to count as a plasmon. The lowest zero that is sharp, or has little loss, is the plasmon at 1.80 eV.", "Up to 8 eV, the mean ε₂ of the transitions between bands has local peaks of 61 at 0.6 eV, 5.5 at 2.7 eV and 10 at 4.5 eV. It is already over 1 at 0.3 eV, the lowest energy that is looked at, so no onset is given. But it falls under 1 higher up. Counting only energies below 5 eV, it stays there longest from 1.63 eV, and that stretch ends at 2.03 eV. It stays under 1 from the plasmon up to 2.03 eV, which is a clear window of 0.22 eV.", "Between 0.5 and 5 eV, a small sphere of it in water absorbs with its most prominent peak at 1.62 eV, where its cross-section for each volume is 155 μm² per μm³ and ε is −3.6 + 1.1i. The sphere's plasmon needs ε₁ near −3.5 and a small ε₂."]}, "run_times": {"this_property": ["r²SCAN single point with independent-particle optics (14 atoms, 6×6×6 k-mesh, 203 bands, k·p interpolation between the k-points): 98 s on 4 vCPUs (Intel Xeon)."]}}